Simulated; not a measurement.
{"material": "Pm-3n Mo₃Si(100) on Fm-3m Ni(100)", "family": "joints between two conductors", "design": {"substrate": "Ni", "film": "Mo3Si", "fit": 1}, "method": "One abrupt interface between two stoichiometric slabs in vacuum, at 0 K, with the film strained to the substrate. Indices are on the axes of each space group's standard setting. Each crystal was relaxed beforehand in r²SCAN+rVV10 in VASP. The learned potential PET-MAD ranked its faces and endings, and with D3 chose the arrangement, and but for magnetic metals and some other magnets set the film's thinning and inner displacements and each slab's far face, which DFT holds as they are. r²SCAN+rVV10 in our DFT code (PAW, 480 eV, dipole correction) relaxed up to 6 Å on each side of the interface, and the same atoms of each slab alone, for up to three pairs of endings. The values are those of the pair with the highest work of separation less the cost of its two cuts, which is the potential's less what the bare slabs gain in DFT.", "check_against_measurements": {"summary": "The works were compared with published values for 30 pairs. The 6 pairs of solid elements, whose values rest on estimated surface energies, were 0.27 J/m² off (root mean square), but the 24 of a metal on a carbide, nitride or boride, mostly measured as liquid drops and then raised by 28% (the median by which the solid metals' calculated surface energies exceed their liquids' measured surface tensions), were 1.3 J/m² too high on average, and their differences hardly beat predicting none (1.15 against 1.26 J/m²). The work functions of 41 faces, nearly all of elements, were 0.31 eV off, and 0.11 eV too low on average. Works between other compounds, and the distance, are unchecked. About a fifth of the library was added after this comparison: most of its magnets, ordered alloys and semimetals, every crystal of over 24 atoms, and those with Pr, Nd or a noble gas.", "properties": {"work of separation": {"bar": "missed, with an error in a change of 1.18 J/m², against a bar of 0.45 and 1.44 for predicting no change", "least_change_taken_as_resolved": "1.45 J/m²"}, "contact potential": {"bar": "missed, with an error in a change of 0.41 eV, against a bar of 0.30 and 0.82 for predicting no change", "least_change_taken_as_resolved": "0.45 eV"}}}, "warnings": ["Nothing tests how far the two crystals would react in time, or whether this interface could be grown. Other faces, endings or oxygen contents can give very different values."], "substrate": {"formula": "Ni", "space_group": "Fm-3m", "lattice_lengths_A": [3.469, 3.469, 3.469], "face": "(100)", "cells_in_the_ending": 1, "outer_planes_before_relaxing": "Ni, Ni at 1.7 Å", "bare_work_function_eV": 5.05}, "film": {"formula": "Mo3Si", "space_group": "Pm-3n", "lattice_lengths_A": [4.884, 4.884, 4.884], "face": "(100)", "cells_in_the_ending": 1, "outer_planes_before_relaxing": "Mo₂Si, Mo at 1.2 Å, Mo₂Si at 2.4 Å", "on_the_relaxed_bare_face": "each element's outermost atom lies at a depth of 0.0 Å for Si and 0.1 Å for Mo", "note": "The lattice lengths are the unstrained crystal's, and the bare levels the strained film's.", "bare_work_function_eV": 4.7}, "fit": "1 cell of Mo₃Si(100) on 4 of Ni(100), with [001] along [011], in 24.1 Å² and 48 atoms; the film is strained by +0.4% and +0.4% in the plane and +0.0% along its normal", "values": {"work_of_separation_J_per_m2": 5.09, "shortest_distance_across_A": 2.29, "contact_potential_eV": -0.35}, "standard_errors": {}, "definitions": {"work_of_separation_J_per_m2": "The energy to part the interface into two relaxed slabs, with the film still strained.", "shortest_distance_across_A": "The shortest distance between an atom of the substrate and one of the film.", "contact_potential_eV": "The film's work function less the substrate's, on the bare faces that join."}, "search": ["the learned potential PET-MAD, with D3's dispersion, relaxed 32 placings of 2 pairs of endings, and has a work of separation of 5.79 J/m² for this one", "Mo₃Si ends, before relaxing and in one cell of its face, in Mo₂Si, Mo at 1.2 Å, Mo₂Si at 2.4 Å", "in the search, ferromagnetic Ni kept its bulk's structure throughout"], "other_endings": ["in the same DFT with Mo₃Si ending in Mo, Mo₂Si at 1.2 Å, Mo at 2.4 Å, which ranks 0.89 J/m² behind: contact potential −0.96 eV and work of separation 4.20 J/m², with a bare work function of 4.09 eV for Mo₃Si and Mo–Ni nearest across (its joined cell's furthest atom, of Mo, moved 0.18 Å)"], "bonding": "shortest distance across 2.29 Å (Si–Ni, the film's atom first); contacts within 1.17 times their covalent radii and 0.7 Å of both atoms' shortest: Si–Ni 8.3 per nm² at 2.29 Å, Mo–Ni 41.5 per nm² at 2.58–3.03 Å", "structure": {"cell_A": [[4.906, 0.0, 0.0], [0.0, 4.906, 0.0], [0.0, 0.0, 38.4]], "symbols": "Ni Ni Ni Ni Ni Ni Ni Ni Ni Ni Ni Ni Ni Ni Ni Ni Ni Ni Ni Ni Ni Ni Ni Ni Ni Ni Ni Ni Mo Mo Mo Si Mo Mo Mo Si Mo Mo Mo Si Mo Mo Mo Si Mo Mo Mo Si", "substrate_atoms": 28, "positions_from_the_learned_potential_A": [[0.0, 0.0, 7.7], [1.23, 1.23, 9.43], [0.0, 0.0, 11.17], [1.23, 1.23, 12.9], [0.0, 0.0, 14.64], [1.23, 1.23, 16.37], [0.0, 0.0, 18.11], [0.0, 2.45, 7.7], [1.23, 3.68, 9.43], [0.0, 2.45, 11.17], [1.23, 3.68, 12.9], [0.0, 2.45, 14.64], [1.23, 3.68, 16.37], [0.0, 2.45, 18.11], [2.45, 0.0, 7.7], [3.68, 1.23, 9.43], [2.45, 0.0, 11.17], [3.68, 1.23, 12.9], [2.45, 0.0, 14.64], [3.68, 1.23, 16.37], [2.45, 0.0, 18.11], [2.45, 2.45, 7.7], [3.68, 3.68, 9.43], [2.45, 2.45, 11.17], [3.68, 3.68, 12.9], [2.45, 2.45, 14.64], [3.68, 3.68, 16.37], [2.45, 2.45, 18.11], [2.46, 3.66, 30.7], [1.23, 1.23, 29.54], [3.68, 1.23, 29.53], [0.0, 3.69, 29.7], [2.46, 3.68, 28.39], [0.0, 2.46, 27.17], [0.0, 4.9, 27.17], [2.46, 1.23, 27.16], [2.45, 3.68, 25.93], [1.23, 1.23, 24.73], [3.68, 1.22, 24.73], [0.0, 3.68, 24.74], [2.45, 3.68, 23.47], [0.0, 2.45, 22.35], [0.0, 4.9, 22.35], [2.46, 1.23, 22.34], [2.45, 3.68, 20.93], [1.22, 1.23, 20.03], [3.68, 1.22, 20.03], [0.0, 3.68, 19.98]], "relaxed_positions_A": [[0.0, 0.0, 7.7], [1.23, 1.23, 9.43], [0.0, 0.0, 11.17], [1.23, 1.23, 12.9], [-0.0, 0.01, 14.64], [1.25, 1.23, 16.37], [-0.0, -0.01, 18.05], [0.0, 2.45, 7.7], [1.23, 3.68, 9.43], [0.0, 2.45, 11.17], [1.23, 3.68, 12.9], [-0.0, 2.45, 14.64], [1.24, 3.68, 16.34], [-0.0, 2.46, 18.05], [2.45, 0.0, 7.7], [3.68, 1.23, 9.43], [2.45, 0.0, 11.17], [3.68, 1.23, 12.9], [2.45, 0.0, 14.63], [3.66, 1.23, 16.37], [2.45, -0.03, 18.15], [2.45, 2.45, 7.7], [3.68, 3.68, 9.43], [2.45, 2.45, 11.17], [3.68, 3.68, 12.9], [2.45, 2.45, 14.63], [3.67, 3.68, 16.34], [2.45, 2.49, 18.15], [2.46, 3.66, 30.72], [1.24, 1.23, 29.55], [3.68, 1.23, 29.55], [0.0, 3.69, 29.72], [2.46, 3.68, 28.41], [0.0, 2.46, 27.19], [0.0, 4.9, 27.18], [2.46, 1.23, 27.18], [2.45, 3.68, 25.94], [1.23, 1.23, 24.75], [3.68, 1.23, 24.75], [0.0, 3.68, 24.75], [2.45, 3.68, 23.48], [0.0, 2.45, 22.37], [0.0, 4.91, 22.37], [2.45, 1.23, 22.35], [2.45, 3.68, 20.93], [1.22, 1.23, 20.03], [3.69, 1.23, 20.03], [0.0, 3.68, 19.99]], "largest_force_eV_per_A": 0.025}, "run_times": ["structure search with the learned potential PET-MAD and D3 (48 atoms): 134 s on 16 vCPUs (AMD EPYC).", "r²SCAN+rVV10 relaxation of a slab in our DFT code, 5 runs (20 to 48 atoms): 41 to 358 s each on 16 vCPUs (AMD EPYC, Intel Xeon).", "r²SCAN+rVV10 single point of a slab in our DFT code, 5 runs (20 to 48 atoms): 14 to 557 s each on 16 vCPUs (AMD EPYC, Intel Xeon)."]}